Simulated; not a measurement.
{"formula": "C17H16N2S3", "space_group": "P-1", "property": "orbital make-up of the electronic states", "method": {"name": "r²SCAN+rVV10, with Löwdin's projections of the states", "program": "our DFT code", "known_error": "In our tests on 61 crystals, our DFT code and VASP agreed within 0.05 eV on a centre and 1 point on a share nine times in ten, but another choice of orbitals often changes a share by 10 to 60% of itself, and typically moves a centre by 0.1 eV, or by 0.3 for an early metal's d and 0.7 for a metal's p."}, "notes": ["Our DFT code projects the states on free atoms' orbitals, made orthogonal by Löwdin's method, and our own script averages over energy, so counts and shares are approximate.", "A shell's centre is the mean energy of the middle 80% of its filled states, over all its element's atoms, and its marks are the means around their 10% and 90% points. Its count includes its share of the bonds, so a formally empty shell has one too.", "Energies are from the valence-band top, and states are counted down to −12 eV. A shell may have gaps between its marks, so its centre is a mean and needn't be a level. Weight in a distant band can pull a mark far out, and the centre too.", "The shares of the highest filled and the lowest empty state are means over any states that are degenerate with them. Those within 0.3 eV can differ, since a flatter band nearby can outweigh that state.", "The rest of the states lies in shells that aren't named, such as most elements' outer s, or in no orbital, as between the atoms.", "The remaining notes are on the crystal's structure and ground state.", "In a crystal of molecules, the gap in r²SCAN+rVV10 was typically 35 to 45% narrower than by G₀W₀ in our tests."], "caution": "Some of these results are doubtful; see the notes after them.", "values": {"filled_shells": {"C 2p": {"electrons_per_atom": 2.8, "centre_eV": -5.41, "lower_mark_eV": -9.8, "upper_mark_eV": -1.7}, "H 1s": {"electrons_per_atom": 0.7, "centre_eV": -6.18, "lower_mark_eV": -9.9, "upper_mark_eV": -3.6}, "N 2p": {"electrons_per_atom": 3.0, "centre_eV": -6.51, "lower_mark_eV": -10.5, "upper_mark_eV": -1.8}, "S 3p": {"electrons_per_atom": 4.1, "centre_eV": -2.86, "lower_mark_eV": -6.9, "upper_mark_eV": -0.4}}, "shares_within_0.3_eV_of_the_valence_band_top_percent": {"S 3p": 52, "C 2p": 29, "N 2p": 13, "H 1s": 2, "the rest": 3}, "shares_within_0.3_eV_of_the_conduction_band_bottom_percent": {"C 2p": 69, "S 3p": 7, "N 2p": 6, "H 1s": 2, "the rest": 16}, "shares_of_the_highest_filled_state_percent": {"S 3p": 53, "C 2p": 30, "N 2p": 12, "H 1s": 1, "the rest": 4}, "shares_of_the_lowest_empty_state_percent": {"C 2p": 71, "N 2p": 7, "S 3p": 4, "H 1s": 3, "the rest": 15}}, "structure": {"cell": {"a": 8.271, "b": 8.947, "c": 11.383, "alpha": 84.48, "beta": 89.52, "gamma": 69.27}, "sites": [["C", "2i", 0.0527, 0.1839, 0.0246], ["C", "2i", 0.0496, 0.5976, 0.8541], ["C", "2i", 0.0712, 0.254, 0.1249], ["C", "2i", 0.0856, 0.7395, 0.0545], ["C", "2i", 0.126, 0.0332, 0.7037], ["C", "2i", 0.1417, 0.1804, 0.6674], ["C", "2i", 0.1885, 0.5201, 0.9322], ["C", "2i", 0.2061, 0.5916, 0.0328], ["C", "2i", 0.2477, 0.9224, 0.7824], ["C", "2i", 0.2733, 0.3894, 0.3866], ["C", "2i", 0.2773, 0.2189, 0.7106], ["C", "2i", 0.2918, 0.6457, 0.4364], ["C", "2i", 0.3282, 0.9117, 0.4255], ["C", "2i", 0.3587, 0.5871, 0.249], ["C", "2i", 0.3796, 0.7298, 0.2621], ["C", "2i", 0.3861, 0.958, 0.8238], ["C", "2i", 0.3998, 0.1064, 0.7881], ["H", "2i", 0.0217, 0.0023, 0.6687], ["H", "2i", 0.0361, 0.5403, 0.7769], ["H", "2i", 0.0489, 0.2657, 0.6042], ["H", "2i", 0.0964, 0.7955, 0.1327], ["H", "2i", 0.1455, 0.0686, 0.0068], ["H", "2i", 0.1802, 0.193, 0.1855], ["H", "2i", 0.139, 0.4135, 0.4111], ["H", "2i", 0.2372, 0.8068, 0.8096], ["H", "2i", 0.2421, 0.0162, 0.3709], ["H", "2i", 0.2816, 0.4038, 0.9162], ["H", "2i", 0.2787, 0.9075, 0.5142], ["H", "2i", 0.2886, 0.3343, 0.6823], ["H", "2i", 0.3029, 0.3214, 0.31], ["H", "2i", 0.3577, 0.3219, 0.4614], ["H", "2i", 0.4565, 0.92, 0.4286], ["H", "2i", 0.4837, 0.8701, 0.8826], ["N", "2i", 0.3029, 0.5382, 0.3566], ["N", "2i", 0.3357, 0.766, 0.3765], ["S", "2i", 0.2326, 0.6338, 0.5769], ["S", "2i", 0.3914, 0.4837, 0.1252], ["S", "2i", 0.4219, 0.8567, 0.1521]], "relaxed_in": "r²SCAN+rVV10", "starting_structure": "a measured one from the Crystallography Open Database"}, "ground_state": {"method": "r²SCAN+rVV10", "program": "our DFT code", "energy_above_hull_meV_per_atom": 187, "magnetic_order": "none"}, "notes_on_the_results": {"notes": ["What a shell has below the lowest energy that is counted, as in the 2s bands of N, O and F, is left out, so its count can be short. That limit may run through a band here, so the marks and centres of N 2p may depend on it."]}, "run_times": {"this_property": ["Our DFT code, r²SCAN+rVV10 single point with density of states (76 atoms, 36 k-points, 245-point k-mesh for the density of states): 4.1 min on 16 vCPUs (AMD EPYC)."]}}